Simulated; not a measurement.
{"formula": "CaMoO4", "space_group": "I4_1/a", "property": "point defect", "of": {"defect": "interstitial H"}, "method": {"name": "HSE06 supercell at one k-point, with the atoms relaxed from where r²SCAN left them after a search in PBEsol, and corrected for its size, with r²SCAN's changes of energy in a larger supercell of 144 atoms", "program": "VASP 6.6.1, with our DFT code for the band gap and the permittivities, and pydefect 0.10.1 for the correction", "known_error": "This sort of defect wasn't checked systematically, but donors' levels deeper than 0.1 eV were 0.3 eV from measured ones on average, and anion vacancies' 0.5 eV; those tests had no larger supercell and no relaxation in the hybrid."}, "notes": ["Charges from +1 to −1 were calculated, in a supercell of 60 atoms whose images lie 10.0 Å apart. There, at one mean-value k-point, away from Γ, VASP relaxed 16 defect structures with PBEsol, and then, with r²SCAN, the best at each charge that the defect held. A relaxation stops, often at its first step in the second functional, once it is predicted to gain under 4 meV more in the first or 8 meV in the second, and that gain is counted. One that runs out of steps may have up to 50 meV left. The size correction (after Kumagai and Oba) uses a static permittivity of 9.5 to 11.6 by axis.", "Only its likeliest places were calculated, so a lower one may have been missed. Only the nearest neighbours are listed, so longer bonds may be left out.", "The remaining notes are on the crystal's structure and ground state.", "In a wide-gap oxide of Ti, V, Nb, Ta, Mo or W, the gap in r²SCAN is typically 0 to 15% below the measured edge of absorption, by our tests."], "caution": "Some of these results are doubtful; see the notes after them.", "values": {"host_band_gap_eV": 5.06, "stable_charges": [1, 0, -1], "transition_levels": [{"charges": "+1/0", "above_valence_band_eV": 3.71, "below_conduction_band_eV": 1.35}, {"charges": "0/-1", "above_valence_band_eV": 4.98, "below_conduction_band_eV": 0.08}], "capture_of_a_carrier": {"charge_before": 0, "captures": "hole", "zero_phonon_line_eV": 3.71, "relaxation_energy_eV": 1.07, "mean_phonon_energy_meV": 80, "huang_rhys_factor": 13.4, "classical_barrier_to_nonradiative_capture_eV": 1.62, "emission_peak_if_radiative_eV": 2.64, "emission_width_at_300_K_eV": 0.72}}, "structure": {"origin_choice": 2, "cell": {"a": 5.226, "c": 11.382}, "sites": [["Ca", "4a", 0, 0.25, 0.125], ["Mo", "4b", 0, 0.25, 0.625], ["O", "16f", 0.1505, 0.0075, 0.7098]], "relaxed_in": "r²SCAN", "starting_structure": "a measured one from the Crystallography Open Database"}, "ground_state": {"method": "r²SCAN", "program": "our DFT code", "energy_above_hull_meV_per_atom": 0, "magnetic_order": "none"}, "notes_on_the_results": {"notes": ["VASP then relaxed the perfect cell and three of the defect's structures in HSE06, on the same lattice. The perfect cell's atoms moved by up to 0.02 Å, which gained 0.24 eV, and the defect's structures were given the same moves beforehand. The valence-band top is the perfect cell's highest level, moved by r²SCAN's step from its k-point to the true top. The gap of 5.06 eV is HSE06's by our DFT code on r²SCAN's structure, plus the 0.18 eV by which relaxing widened it at the cell's k-point.", "With r²SCAN, VASP also relaxed the states that are stable or nearly so in a larger supercell, of 144 atoms whose images lie 12.5 Å apart, and corrected them likewise. That changed their energies by −0.03 eV at +1, 0.00 eV at 0 and −0.01 eV at −1. HSE06 wasn't run in that cell, and its energies at those charges are given the same changes.", "As the Fermi level rises through the gap, the defect's charge goes from +1 to 0, then −1. (+1/0) lies 3.71 eV above the valence-band top and 1.35 eV below the conduction-band bottom. (0/−1) lies 4.98 eV above the valence-band top and 0.08 eV below the conduction-band bottom.", "Counting from the valence-band top, the study from r²SCAN's energies, in HSE06's gap of 4.88 eV on r²SCAN's structure, has (+1/0) at 3.75 eV; (0/−1) at 4.66 eV.", "At a charge of +1, it has 1 O at 1.00 Å. At a charge of 0, with one unpaired electron and 85% of the atoms' spin on one Mo, it has 1 O at 0.99 Å. At a charge of −1, it has 1 Mo at 1.68 Å.", "The defect's own relaxation in HSE06 gained 0.02 eV at +1, 0.02 eV at 0 and 0.01 eV at −1.", "From H₂ gas at 1000 K and 1 bar, whatever else that would form, H⁺ costs −2.04 eV with the Fermi level at the valence-band top.", "At a charge of 0 the defect can capture a hole from the valence-band top, which frees 3.71 eV. The atoms then move, by 2.4 amu^½ Å in mass-weighted distance, and give 1.07 eV to phonons, so the emission peaks at 2.64 eV. Of that relaxation, 0.32 eV is the correction for the cell's size, mostly for the ions' polarisation beyond it. The motion and its forces are only those within the cell. By the forces that set off that motion, the phonons' mean energy is 80 meV, and so the Huang–Rhys factor is 13. That makes the band 0.69 eV wide at half its height in the cold, and 0.72 eV at 300 K. The two states' parabolas cross 1.6 eV up, which is the classical barrier to capture without light. Any error in HSE06's gap passes into these energies. Stiff modes rule the phonons' mean energy, so the Huang–Rhys factor is a lower bound. In our one test, HSE06 put the emission of C in GaN 0.6 eV too low.", "The level (0/−1) lies so near the conduction-band bottom that the charge −1 may not be stable. In the study in r²SCAN, the last electron at a charge of −1 is bound hardly more deeply, if at all, than one that traps itself in the perfect crystal, which gains 0.70 eV with its self-interaction avoided. So it may belong or pass to the host, and that charge may not be stable. In such a compound of Mo, HSE06's gap may be too wide as well as too narrow, and the levels' depths err with it.", "The remaining notes are on the crystal's structure and ground state.", "Learned potentials relaxed some other structures of this formula and put them higher, and DFT didn't calculate them, so one may still be lower."]}, "run_times": {"this_property": ["Our DFT code, r²SCAN single point (12 atoms, 75 k-points): 8 s on 4 vCPUs (AMD EPYC).", "Our DFT code, HSE06 single point with band energies (12 atoms, 32 k-points, bands at 2 k-points): 21 s on 16 vCPUs (AMD EPYC).", "Our DFT code, r²SCAN single point with band energies (12 atoms, 128 k-points, bands at 4 k-points): 6 s on 4 vCPUs (AMD EPYC).", "Our DFT code, r²SCAN DFPT Γ-point phonons, permittivity and Born charges with their ground state (12 atoms, 75 k-points, further k-points of its own for the field's response): 16 s on 16 vCPUs (AMD EPYC).", "pydefect, finite-size charge corrections, 21 runs: 2 to 4 s each on 4 vCPUs, summing to 50 s.", "Its runs, timed or not, include those on the perfect crystal, and the semilocal search for the defect's structures."]}}